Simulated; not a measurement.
{"formula": "Si3N4", "space_group": "P6_3/m", "property": "point defect", "of": {"defect": "Er on Si's site"}, "method": {"name": "DD-RSH-CAM supercell at one k-point, with the atoms relaxed from where r²SCAN left them after a search in PBEsol, and corrected for its size, with the 4f electrons of Er held in the core, as many as Er³⁺ has", "program": "VASP 6.6.1, with our DFT code for the band gap and the permittivities, and pydefect 0.10.1 for the correction", "known_error": "This sort of defect wasn't checked systematically, but donors' levels deeper than 0.1 eV were 0.4 eV from measured ones on average, and anion vacancies' 0.2 eV; any level at which the 4f shell of Er gains or loses an electron is missing, and so is any charge that needs one; those tests had no relaxation in the hybrid. This method failed a later check on impurities of many sorts, though it would have passed without the cases in Ge. It missed 6 of 24 measured levels, and we allowed at most a fifth. With each missed one put at a band edge, it was off by 19% of the gap on average, and a guess of mid-gap by 28%. That leaves out 82 more, which it hadn't settled or hadn't been run for. Of the 17 in hosts other than Ge it missed 3, and was off by 14%, against that guess's 25%."}, "notes": ["The remaining notes are on the crystal's structure and ground state.", "The gap in r²SCAN is typically 20 to 30% too narrow, by our tests."], "caution": "Some of these results are doubtful; see the notes after them.", "structure": {"cell": {"a": 7.606, "c": 2.906}, "sites": [["Si", "6h", 0.1755, 0.4061, 0.25], ["N", "2c", "1/3", "2/3", 0.25], ["N", "6h", 0.3303, 0.2991, 0.25]], "relaxed_in": "r²SCAN", "starting_structure": "a measured one from the Crystallography Open Database"}, "values": {"stable_charges": null, "transition_levels": null}, "ground_state": {"method": "r²SCAN", "program": "our DFT code", "energy_above_hull_meV_per_atom": 0, "magnetic_order": "none"}, "notes_on_the_results": {"notes": ["Charges from +3 to −1 were calculated, in a supercell of 84 atoms whose images lie 9.6 Å apart. There, at one mean-value k-point, away from Γ, VASP relaxed 32 defect structures with PBEsol, and then, with r²SCAN, the best at each charge that the defect held. A relaxation stops, often at its first step in the second functional, once it is predicted to gain under 4 meV more in the first or 8 meV in the second, and that gain is counted. One that runs out of steps may have up to 50 meV left. The size correction (after Kumagai and Oba) uses a static permittivity of 7.7.", "VASP then relaxed the perfect cell and five of the defect's structures in DD-RSH-CAM, on the same lattice. The perfect cell's atoms moved by up to 0.01 Å, which gained 0.00 eV, and the defect's structures were given the same moves beforehand. The valence-band top is the perfect cell's highest level, moved by r²SCAN's step from its k-point to the true top. The gap of 6.92 eV is DD-RSH-CAM's by our DFT code on r²SCAN's structure, plus the 0.01 eV by which relaxing widened it at the cell's k-point. DD-RSH-CAM's share of exact exchange falls from 100% at short range to 25% at long range, which is the inverse of the crystal's electronic permittivity, and is half way between at 0.3 Å.", "With r²SCAN, VASP also ran the states that are stable or nearly so in a larger supercell, of 168 atoms whose images lie 13.2 Å apart, but at a charge of +2, a carrier that was held in the first cell didn't stay localised there. So they all keep the first cell's energies, of which that state's is less sure than usual.", "Its levels in DD-RSH-CAM aren't settled, since not every run finished soundly.", "Counting from the valence-band top, the study from r²SCAN's energies, in HSE06's gap of 5.8 eV, has (+2/+1) at 0.07 eV; (+1/0) at 0.61 eV; (0/−1) at 0.80 eV. That puts (+2/+1) 5.70 eV, (+1/0) 5.16 eV and (0/−1) 4.97 eV below HSE06's conduction-band bottom. Not all of that study's levels are settled.", "These further numbers aren't settled. By DD-RSH-CAM's own states, at +3, +2 and +1, (+2/+1) lies 0.60 eV above the valence-band top.", "This defect has settled charges or levels only in r²SCAN, so no other functional confirms them.", "Across a series of dopants on Si's site in this crystal, r²SCAN, HSE06 and DD-RSH-CAM mostly agree on the trend of the levels that all three give as values. Among 17 dopants, 121 pairs of those levels have the same charges and lie at least 5% of the gap apart in some functional, and all three put 120 of these pairs in the same order. That leaves out any level that one of them doesn't settle, on which they may agree less. On whether a dopant can turn positive, negative, both or neither anywhere in the gap, they agree for 11 of the 12 whose stable charges all three give."]}, "run_times": {"this_property": ["Our DFT code, r²SCAN DFPT permittivity and Born charges with their ground state (14 atoms, 72 k-points, further k-points of its own for the field's response): 6 s on 16 vCPUs (Intel Xeon).", "Our DFT code, RPA@r²SCAN dielectric matrix at one q-point with its ground state (14 atoms, 3 k-points, 1,307 empty bands, 150 eV screening cutoff): 10 s on 16 vCPUs (AMD EPYC).", "Our DFT code, DD-RSH-CAM single point (14 atoms, 63 k-points): 14 s on 16 vCPUs (AMD EPYC).", "Our DFT code, DD-RSH-CAM's screened stand-in single point with band energies (14 atoms, 63 k-points, bands at 6 k-points): 41 s on 16 vCPUs (AMD EPYC).", "Our DFT code, r²SCAN single point (14 atoms, 72 k-points): 5 s on 4 vCPUs (AMD EPYC).", "Our DFT code, HSE06 single point with band energies (14 atoms, 63 k-points, bands at 6 k-points): 34 s on 16 vCPUs (AMD EPYC).", "Our DFT code, r²SCAN single point with band energies (14 atoms, 160 k-points, bands at 4 k-points): 6 s on 4 vCPUs (AMD EPYC).", "Our DFT code, r²SCAN DFPT Γ-point phonons, permittivity and Born charges with their ground state (14 atoms, 72 k-points, further k-points of its own for the field's response): 18 s on 16 vCPUs (AMD EPYC).", "pydefect, finite-size charge corrections, 38 runs: 2 to 4 s each on 4 vCPUs, summing to 83 s.", "Its runs, timed or not, include those on the perfect crystal, and the semilocal search for the defect's structures."]}}